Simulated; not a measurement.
{"formula": "CeGeI6", "space_group": "C2/m", "property": "one free layer's structure and bands, and the energy to peel it off the crystal", "method": {"name": "r²SCAN+rVV10, with HSE06 for the gap that is marked so", "program": "dft", "known_error": "In our tests its exfoliation energies lay within the wide scatter of measurements for three crystals and 35% under the one measurement for a fourth, the gaps of 11 monolayers were on average a fifth narrower than tunnelling spectra give on a substrate (which itself narrows them), and the ionisation energies of three dichalcogenides were within 0.15 eV of the usual values on a substrate, so that with the narrow gaps their affinities came out 0.4 to 0.6 eV too large, while wide-gap BN's ionisation energy was 1.5 eV too small. Those tests were all without HSE06."}, "notes": ["Here k is in the reciprocal vectors of the layer's cell.", "The layer's other figures leave out spin–orbit coupling.", "The shortest contact between the crystal's layers is I–I.", "The layer was relaxed with about 14 Å of vacuum between its images, keeping its symmetry, and wasn't tested for distortions or unstable vibrations. Its cell is converged to about 0.3% by its stress, with any steps made between relaxations in fixed cells.", "The space group and the ground state are the bulk crystal's, as are the sizes of the errors in the later notes, though their warnings about the method hold for the layer too.", "The remaining notes are on the crystal's structure and ground state.", "r²SCAN leaves the 4f electron of trivalent Ce at the Fermi level, which can make an insulator a metal. A partly filled 4f shell has several states in r²SCAN, and a calculation can end in one that is up to 0.1 eV per atom above the lowest."], "caution": "Some of these results are doubtful; see the notes after them.", "structure": {"free_layer": {"layer_group_in_its_standard_setting": "cmmm", "cell": {"a": 7.368, "b": 7.368, "gamma": 108.0}, "columns": ["element", "x", "y", "height_Å"], "atoms": [["Ce", 0.0, 0.0, 0.0], ["Ge", 0.5, 0.5, 0.0], ["I", 0.2547, 0.2547, -2.077], ["I", 0.7453, 0.7453, -2.077], ["I", 0.2508, 0.7492, 0.0], ["I", 0.7492, 0.2508, 0.0], ["I", 0.2547, 0.2547, 2.077], ["I", 0.7453, 0.7453, 2.077]], "relaxed_in": "r²SCAN+rVV10"}, "bulk_crystal": {"cell": {"a": 7.377, "b": 12.601, "c": 7.376, "beta": 108.15}, "sites": [["Ce", "2a", 0, 0, 0], ["Ge", "2d", 0, 0.5, 0.5], ["I", "4i", 0.2509, 0, 0.7494], ["I", "8j", 0.2451, 0.3353, 0.7453]], "relaxed_in": "r²SCAN+rVV10", "starting_structure": "a calculated one from the Alexandria database"}}, "values": {"exfoliation_energy_meV_per_Å2": 13.6, "exfoliation_energy_meV_per_atom": 88, "layer_band_gap_eV": 0.71, "layer_gap_is_direct": null, "layer_least_direct_gap_eV": 0.71, "layer_least_direct_gap_at": "k = (0.5, 0)", "layer_band_gap_hse06_eV": 1.35, "layer_band_gap_with_spin_orbit_eV": 0.62, "layer_ionisation_energy_eV": 6.41, "layer_electron_affinity_eV": 5.7, "layer_magnetic_order": "none", "layer_thickness_between_outermost_nuclei_Å": 4.15, "layer_strain_when_freed_percent": {"least": -0.2, "greatest": 0.1}, "layer_spacing_in_the_crystal_Å": 6.3, "shortest_contact_between_layers_Å": 4.23}, "ground_state": {"method": "r²SCAN+rVV10", "program": "dft", "energy_above_hull_meV_per_atom": 106, "magnetic_order": "none"}, "notes_on_the_results": {"notes": ["The layer's gap comes out indirect, with its valence top at k = (0.5, 0) and its conduction bottom at k = (0.5, −0.5), but by under 0.1 eV, too little for the method to settle.", "In HSE06, by the DFT code, at the same positions and without spin–orbit coupling, the layer's gap is 1.35 eV, direct or nearly so. The crystal's gap in HSE06 is 1.25 eV.", "In the DFT code's r²SCAN+rVV10, the layer's gap is 0.62 eV with spin–orbit coupling and 0.71 eV without.", "The remaining notes are on the crystal's structure and ground state.", "At its size, the gap in r²SCAN+rVV10 is typically 20 to 40% too narrow, by our tests, and can be under half the real one.", "Its Ce comes out tetravalent, with no moment, which is doubtful in a compound without N, O, F or Cl: in our tests Ce was trivalent in all 30 such compounds that had a gap and a measured structure, though most of their formulas ask for that. So the real crystal, if it exists, may have moments on Ce, and then a narrower gap or none, whatever the method's usual error."]}, "run_times": {"this_property": ["r²SCAN+rVV10 single point, 3 runs (8 atoms, 150 k-points): 12 to 14 s each on 16 vCPUs (Intel Xeon), summing to 39 s.", "r²SCAN+rVV10 single point, 3 runs (8 atoms, cell with vacuum): from 17 s to 48 s (both of those: 25 k-points) on 4 vCPUs (Intel Xeon), summing to 95 s.", "r²SCAN+rVV10 relaxation in a fixed cell, 4 runs (8 atoms, 25 k-points, cell with vacuum): from 10 s (4 steps) to 24 s (5 steps) on 16 vCPUs (Intel Xeon), summing to 56 s.", "r²SCAN+rVV10 single point with band energies, 4 runs (8 atoms, 25 k-points, cell with vacuum): from 16 s (bands at 37 k-points) to 69 s (bands at 61 k-points) on 16 vCPUs (Intel Xeon), summing to 2.0 min.", "HSE06 single point with band energies (8 atoms, 9 k-points, bands at 4 k-points, cell with vacuum): 1.8 min on 32 vCPUs (Intel Xeon).", "HSE06 single point with band energies (8 atoms, 60 k-points, bands at 4 k-points): 5.5 min on 16 vCPUs (Intel Xeon).", "r²SCAN+rVV10+SOC single point with band energies (8 atoms, 16 k-points, bands at 10 k-points, cell with vacuum): 23 s on 16 vCPUs (Intel Xeon).", "Together these used 3.6 vCPU-hours."]}}